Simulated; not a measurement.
{"formula": "LaCuO3", "space_group": "Pbcm", "property": "electric field gradients and quadrupole couplings", "method": {"name": "r²SCAN", "program": "dft", "known_error": "In our tests on 74 crystals, 83 quadrupole couplings of various elements lay typically 10% from the measured ones, and within 25% four times in five, though small ones can be far off."}, "notes": ["The gradients are for atoms at rest. Vzz is the tensor's principal value of largest size. A coupling is the size of eQVzz/h, for the isotope's tabulated quadrupole moment Q (Stone, IAEA, INDC(NDS)-0833, 2021). A site's number counts its element's sites in the structure's order.", "The remaining notes are on the crystal's structure and ground state.", "In our tests on oxides and fluorides of Cu or Ag that is beyond divalent, the gap in r²SCAN was typically 45 to 65% narrower than HSE06's, which may itself be too wide."], "caution": "Some of these results are doubtful; see the notes after them.", "values": {"sites": {"La": {"Vzz_1e21_V_per_m2": -7.44, "asymmetry": 0.13, "isotope": "139La", "quadrupole_coupling_size_MHz": 37.1, "highest_NQR_line_MHz": 7.93}, "Cu": {"Vzz_1e21_V_per_m2": -9.68, "asymmetry": 0.06, "Vzz_axis": "at 88° to its shortest bond (to O)", "isotope": "63Cu", "quadrupole_coupling_size_MHz": 51.5, "highest_NQR_line_MHz": 25.8}, "O1": {"Vzz_1e21_V_per_m2": -11.1, "asymmetry": 0.93, "isotope": "17O", "quadrupole_coupling_size_MHz": 6.85, "highest_NQR_line_MHz": 1.83}, "O2": {"Vzz_1e21_V_per_m2": 12.9, "asymmetry": 0.25, "isotope": "17O", "quadrupole_coupling_size_MHz": 8.01, "highest_NQR_line_MHz": 2.37}}}, "structure": {"cell": {"a": 4.028, "b": 12.725, "c": 5.422}, "sites": [["La", "4d", 0.2406, 0.0858, 0.25], ["Cu", "4d", 0.4008, 0.826, 0.25], ["O", "4c", 0.3856, 0.25, 0], ["O", "8e", 0.2464, 0.5848, 0.5175]], "relaxed_in": "r²SCAN", "starting_structure": "a calculated one from the Alexandria database"}, "ground_state": {"method": "r²SCAN", "program": "dft", "energy_above_hull_meV_per_atom": 23, "magnetic_order": "none"}, "notes_on_the_results": {"notes": ["Among the atoms of Cu, Vzz lies along 2 different directions.", "By Löwdin's projections, Cu's d orbitals hold 9.16 electrons, and dxy + dx²−y² − (dxz + dyz)/2 − dz² is −0.65, with z along the axis of Vzz. These counts move charge from anions to cations, so they compare only between sites with like neighbours, and to about 0.03 electron. A positive imbalance makes Vzz more positive, but uneven p orbitals, which aren't counted, often outweigh it.", "Where the asymmetry is near 1, Vzz's sign and axis say little.", "The remaining notes are on the crystal's structure and ground state.", "The crystal lies 23 meV per atom above another structure of this formula, a measured one (COD 1551940) in space group R-3c."]}, "run_times": {"this_property": ["r²SCAN single point with electric field gradients (20 atoms, 140 k-points): 27 s on 4 vCPUs (AMD EPYC).", "r²SCAN single point (20 atoms, 140 k-points): 32 s on 4 vCPUs (AMD EPYC).", "Together these used 3.9 vCPU-minutes."]}}